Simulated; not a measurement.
{"material": "amorphous SiO₂/largely crystalline HfO₂ with an oxide layer of Ga", "family": "dipole layers between amorphous silica and largely crystalline hafnia", "design": {"dopant": "Ga", "codopant": null, "share": 50}, "added_cations_1e14_per_cm2": {"Ga": 7.26}, "method": "Learned potentials made this structure. NEP89 quenched the two films, and PET-MAD relaxed them, and then, with every mass set to 25 u, melted the middle of the stack at 5000 K, held it at 3200 K for 4.5 ps, cooled it to 1400 K in 9 ps and then to 100 K, and relaxed it. r²SCAN at 500 eV (PAW, Γ point, dipole correction) then relaxed it for up to 12 steps, towards 0.12 eV/Å. Atoms tagged 0 stayed where the potentials put them, and those tagged 2 moved as one body. The undoped stacks' and crystalline oxides' values were calculated beforehand in the DFT code, with the same PAW files. A threshold shift is the vacuum step of a blank, which is the same stack with a layer of HfO₂, less this stack's.", "check_against_measurements": "This method missed its check: for six elements, differences between mean shifts were 0.32 V off, where 0.25 was allowed and predicting no change gives 0.44. That supports a large change's direction, and not its size. The other quantities are unchecked. No measured shift was compared for Ga.", "limits": "There is no silicon channel, gate metal or fixed charge, and the layer was put at the interface by hand. The potentials have no explicit long-range electrostatics. PET-MAD's energies favour large dipoles more than r²SCAN's do, so it probably exaggerates differences between layers. The slab's free faces can set its gap. The melt's height is fixed by an assumed volume for each oxide, which the added thickness mostly repeats.", "note": "This is one small glass. Its step scatters from glass to glass by 0.6 to 1.2 V, depending on the layer, so only the mean of many is a prediction. A state's shares are as the DFT code divides it among the atoms, and another division would give other shares.", "zero_of_the_shifts": "The blank only adds HfO₂ to HfO₂, which should shift nothing, yet its vacuum step lies 0.26 ± 0.05 V from that of the stack with no layer, for an unknown cause. So the zero of these shifts is unsure by about that much, and those from the blank were mostly more negative than the measured ones.", "threshold_shift_of_all_cells_V": {"mean": 0.137, "standard_error": 0.067, "cells": 128, "mean_from_the_stack_with_no_layer": 0.402}, "r2SCAN": {"vacuum_step_hafnia_less_silica_eV": -1.758, "slab_gap_eV": 4.099, "highest_filled_state_shares": {"O": 0.95, "Si": 0.0, "Hf": 0.04, "Ga": 0.0}, "lowest_empty_state_shares": {"O": 0.56, "Si": 0.04, "Hf": 0.15, "Ga": 0.25}, "threshold_shift_V": 0.188, "largest_force_left_eV_per_angstrom": 0.107, "dopants": {"Ga": {"effective_coordination_number": 4.08, "oxygen_bond_angstrom": 1.864, "share_of_its_oxygens_on_Si": 0.62, "share_of_its_oxygens_on_Hf": 0.46}}, "Si_O_Si_bridges": 40, "oxygens_on_one_Si": 16, "O_O_bonds": 0}, "structure_from_the_learned_potentials": {"cell_angstrom": [10.5, 10.5, 29.0], "elements": "O Si Si O O Si Si O O Si O O O O O O Si Si O O O O O Si O O O O O Si O O Si Si Si O O O O O Si O Si O O Si O Si O O O O O O Si Si Si O Si O Si O O O O O Si Si Si O O O O O O O Hf O O Hf Hf O Hf O Hf O O Hf O O O Hf O O Hf O Hf O O Hf O O O O Hf O O O Hf Hf O O O Hf O Hf O Hf O O O Hf O Hf O Hf O O O Hf O O Hf O O Hf O Hf O O O Hf O O O O Ga O Ga O O Ga Ga O O Ga O Ga O O O Ga O Ga", "tags": "01110110100100100000110011110000010110001101001101000110001101001101100012212112121121211212222111121122221221122221211121122112121112212211212211111111111111111111", "positions_angstrom": [[3.617, 1.126, 7.608], [1.495, 1.41, 11.064], [6.849, 1.795, 11.326], [8.02, 1.026, 10.474], [2.63, 7.328, 5.782], [8.201, 4.308, 12.462], [8.22, 4.242, 15.381], [6.095, 4.151, 6.019], [4.93, 7.472, 14.772], [1.507, 3.139, 6.404], [9.418, 0.23, 6.236], [1.84, 8.183, 10.203], [2.141, 4.634, 6.165], [0.182, 6.115, 6.228], [6.101, 2.854, 10.359], [10.441, 2.784, 6.072], [6.279, 2.517, 6.209], [1.749, 6.162, 6.558], [7.219, 9.412, 7.087], [8.988, 1.961, 8.158], [0.819, 8.466, 12.7], [9.121, 3.912, 16.757], [2.459, 2.173, 5.508], [8.832, 9.543, 7.188], [7.108, 5.508, 12.655], [4.21, 9.138, 10.784], [8.374, 7.201, 10.985], [8.966, 4.417, 13.929], [9.32, 8.074, 6.792], [2.61, 7.685, 8.877], [4.846, 8.746, 6.548], [6.202, 2.205, 7.808], [6.778, 5.261, 7.009], [7.247, 7.039, 12.122], [9.443, 6.507, 7.164], [0.183, 1.015, 10.196], [4.0, 3.712, 16.293], [1.699, 2.822, 7.999], [9.465, 6.393, 8.795], [7.808, 2.2, 5.757], [1.479, 7.46, 11.62], [7.603, 2.796, 12.404], [3.26, 8.761, 6.325], [0.394, 6.341, 11.153], [5.09, 1.649, 5.492], [9.194, 1.832, 6.534], [2.324, 0.297, 11.966], [8.172, 9.207, 14.4], [9.324, 9.931, 8.687], [8.998, 4.673, 11.073], [3.969, 6.852, 9.191], [2.619, 8.9, 7.803], [6.53, 4.688, 8.509], [9.643, 9.311, 15.072], [3.076, 4.366, 15.153], [3.077, 2.262, 8.635], [6.088, 8.315, 7.455], [6.265, 6.781, 6.964], [9.468, 6.134, 10.42], [1.036, 2.549, 12.114], [3.602, 1.123, 5.978], [2.741, 1.79, 10.115], [8.343, 5.433, 6.664], [1.749, 6.509, 8.165], [8.71, 8.112, 18.326], [5.71, 0.891, 12.026], [5.746, 3.326, 8.886], [9.25, 0.896, 9.406], [4.952, 7.849, 10.202], [5.972, 8.356, 9.087], [3.092, 10.142, 5.475], [4.138, 3.494, 8.736], [2.664, 5.894, 15.611], [0.25, 7.871, 21.502], [0.299, 9.622, 23.456], [6.639, 9.599, 19.784], [1.665, 9.62, 21.982], [6.258, 1.256, 17.891], [1.274, 4.433, 17.59], [6.914, 2.613, 22.0], [7.569, 9.725, 17.822], [5.502, 0.868, 21.512], [4.57, 1.931, 16.853], [0.45, 1.406, 17.276], [9.505, 4.364, 23.092], [4.111, 5.886, 18.93], [8.357, 9.618, 23.522], [0.424, 4.352, 19.438], [4.312, 2.505, 18.894], [8.025, 4.363, 21.713], [5.772, 7.262, 11.485], [6.914, 6.114, 22.0], [3.1, 9.618, 23.516], [8.359, 6.118, 23.522], [1.664, 2.619, 21.979], [3.32, 0.439, 16.805], [4.983, 7.918, 19.022], [7.187, 8.856, 15.714], [6.293, 7.164, 17.538], [6.917, 9.615, 21.996], [1.49, 6.168, 19.786], [3.654, 9.627, 13.861], [5.544, 2.614, 23.472], [5.498, 4.363, 21.514], [1.663, 6.12, 21.982], [2.78, 7.87, 21.698], [1.206, 0.519, 14.569], [8.028, 7.865, 21.708], [9.504, 7.866, 23.092], [5.333, 4.25, 19.433], [3.65, 7.95, 17.323], [5.499, 7.859, 21.513], [8.358, 2.613, 23.525], [9.506, 0.867, 23.091], [5.544, 6.112, 23.472], [0.18, 1.021, 19.32], [0.248, 4.369, 21.5], [5.116, 0.54, 19.533], [8.757, 0.536, 18.898], [7.7, 7.987, 13.386], [0.301, 2.619, 23.457], [7.81, 6.007, 18.196], [6.764, 4.221, 17.993], [4.247, 4.367, 23.094], [5.543, 9.616, 23.463], [0.029, 7.769, 19.29], [3.944, 9.518, 19.722], [2.782, 0.868, 21.696], [9.487, 5.835, 19.261], [4.247, 7.866, 23.094], [1.446, 2.584, 19.886], [6.633, 6.075, 19.838], [7.921, 2.437, 18.176], [2.778, 4.372, 21.698], [0.3, 6.118, 23.458], [4.325, 9.468, 15.946], [0.253, 0.873, 21.5], [4.248, 0.866, 23.092], [6.762, 2.655, 19.94], [9.502, 2.935, 19.263], [8.03, 0.866, 21.705], [2.453, 6.312, 17.631], [3.101, 2.619, 23.508], [3.101, 6.121, 23.513], [7.689, 5.75, 15.875], [5.436, 0.756, 15.4], [1.809, 9.746, 13.45], [2.833, 6.885, 12.308], [0.873, 2.223, 13.842], [9.938, 2.253, 14.982], [0.82, 9.64, 19.673], [6.46, 7.109, 15.671], [10.122, 0.498, 15.732], [1.731, 3.417, 15.031], [7.797, 0.14, 13.756], [7.17, 1.313, 14.976], [5.514, 9.506, 17.641], [0.412, 3.152, 16.477], [8.273, 0.81, 16.492], [0.95, 7.525, 17.612], [7.049, 3.111, 15.346], [3.746, 6.467, 13.779], [3.874, 4.643, 13.788], [4.248, 10.319, 12.135]]}, "structure_after_r2SCAN": {"cell_angstrom": [10.5, 10.5, 29.0], "elements": "O Si Si O O Si Si O O Si O O O O O O Si Si O O O O O Si O O O O O Si O O Si Si Si O O O O O Si O Si O O Si O Si O O O O O O Si Si Si O Si O Si O O O O O Si Si Si O O O O O O O Hf O O Hf Hf O Hf O Hf O O Hf O O O Hf O O Hf O Hf O O Hf O O O O Hf O O O Hf Hf O O O Hf O Hf O Hf O O O Hf O Hf O Hf O O O Hf O O Hf O O Hf O Hf O O O Hf O O O O Ga O Ga O O Ga Ga O O Ga O Ga O O O Ga O Ga", "tags": "01110110100100100000110011110000010110001101001101000110001101001101100012212112121121211212222111121122221221122221211121122112121112212211212211111111111111111111", "positions_angstrom": [[3.617, 1.126, 7.608], [1.45, 1.394, 10.979], [6.75, 1.676, 11.258], [7.905, 0.917, 10.389], [2.63, 7.328, 5.782], [8.106, 4.127, 12.324], [8.036, 4.023, 15.19], [6.095, 4.151, 6.019], [4.788, 7.324, 14.578], [1.507, 3.139, 6.404], [9.418, 0.23, 6.236], [1.742, 8.134, 10.157], [2.141, 4.634, 6.165], [0.182, 6.115, 6.228], [6.078, 2.837, 10.357], [10.441, 2.784, 6.072], [6.279, 2.517, 6.209], [1.749, 6.162, 6.558], [7.219, 9.412, 7.087], [8.988, 1.961, 8.158], [0.632, 8.295, 12.584], [8.926, 3.705, 16.568], [2.459, 2.173, 5.508], [8.832, 9.543, 7.188], [6.944, 5.266, 12.457], [4.139, 9.091, 10.724], [8.315, 7.023, 10.953], [8.843, 4.295, 13.788], [9.32, 8.074, 6.792], [2.61, 7.685, 8.877], [4.846, 8.746, 6.548], [6.202, 2.205, 7.808], [6.778, 5.261, 7.009], [7.149, 6.821, 12.033], [9.443, 6.507, 7.164], [0.102, 1.041, 10.172], [3.872, 3.58, 16.073], [1.699, 2.822, 7.999], [9.465, 6.393, 8.795], [7.808, 2.2, 5.757], [1.372, 7.331, 11.518], [7.574, 2.594, 12.351], [3.26, 8.761, 6.325], [0.351, 6.152, 11.08], [5.09, 1.649, 5.492], [9.194, 1.832, 6.534], [2.177, 0.205, 11.862], [8.096, 8.964, 14.252], [9.324, 9.931, 8.687], [8.932, 4.502, 10.96], [3.969, 6.852, 9.191], [2.619, 8.9, 7.803], [6.53, 4.688, 8.509], [9.568, 9.112, 14.892], [2.93, 4.191, 14.925], [3.077, 2.262, 8.635], [6.088, 8.315, 7.455], [6.265, 6.781, 6.964], [9.42, 5.984, 10.368], [1.045, 2.569, 12.002], [3.602, 1.123, 5.978], [2.743, 1.725, 10.086], [8.343, 5.433, 6.664], [1.749, 6.509, 8.165], [8.466, 7.858, 18.095], [5.572, 0.823, 11.96], [5.746, 3.326, 8.886], [9.188, 0.882, 9.386], [4.932, 7.829, 10.17], [5.972, 8.356, 9.087], [3.092, 10.142, 5.475], [4.138, 3.494, 8.736], [2.486, 5.716, 15.358], [-0.018, 7.6, 21.208], [0.031, 9.351, 23.162], [6.377, 9.338, 19.512], [1.397, 9.349, 21.688], [6.064, 0.993, 17.62], [1.078, 4.218, 17.337], [6.646, 2.342, 21.706], [7.357, 9.496, 17.579], [5.234, 0.597, 21.218], [4.449, 1.767, 16.557], [0.239, 1.206, 17.037], [9.237, 4.093, 22.798], [3.873, 5.658, 18.677], [8.089, 9.347, 23.228], [0.179, 4.096, 19.159], [4.106, 2.273, 18.596], [7.757, 4.092, 21.419], [5.698, 7.183, 11.445], [6.645, 5.843, 21.706], [2.832, 9.347, 23.222], [8.091, 5.846, 23.228], [1.396, 2.348, 21.685], [3.18, 0.303, 16.653], [4.764, 7.676, 18.785], [7.126, 8.63, 15.568], [6.05, 6.91, 17.293], [6.649, 9.344, 21.701], [1.246, 5.911, 19.503], [3.44, 9.477, 13.726], [5.275, 2.342, 23.178], [5.23, 4.092, 21.22], [1.395, 5.849, 21.687], [2.512, 7.599, 21.404], [1.031, 0.386, 14.386], [7.76, 7.594, 21.414], [9.236, 7.595, 22.798], [5.093, 4.013, 19.144], [3.387, 7.747, 17.09], [5.231, 7.588, 21.219], [8.09, 2.342, 23.231], [9.238, 0.596, 22.796], [5.276, 5.841, 23.178], [-0.039, 0.759, 19.051], [-0.02, 4.098, 21.206], [4.846, 0.3, 19.225], [8.542, 0.284, 18.644], [7.609, 7.662, 13.358], [0.033, 2.348, 23.163], [7.577, 5.758, 17.937], [6.527, 3.962, 17.715], [3.979, 4.096, 22.8], [5.275, 9.345, 23.169], [-0.219, 7.51, 19.006], [3.698, 9.266, 19.443], [2.514, 0.597, 21.402], [9.248, 5.579, 19.001], [3.979, 7.595, 22.8], [1.215, 2.33, 19.599], [6.392, 5.796, 19.569], [7.708, 2.198, 17.925], [2.51, 4.101, 21.404], [0.032, 5.846, 23.164], [4.064, 9.264, 15.769], [-0.015, 0.602, 21.206], [3.98, 0.595, 22.798], [6.514, 2.402, 19.658], [9.272, 2.666, 19.033], [7.762, 0.595, 21.411], [2.227, 6.093, 17.387], [2.833, 2.348, 23.214], [2.833, 5.85, 23.219], [7.471, 5.513, 15.668], [5.253, 0.527, 15.128], [1.606, 9.599, 13.281], [2.746, 6.804, 12.174], [0.733, 2.084, 13.661], [9.757, 2.098, 14.749], [0.599, 9.373, 19.402], [6.318, 6.936, 15.444], [9.935, 0.334, 15.504], [1.601, 3.228, 14.85], [7.671, -0.148, 13.543], [6.99, 1.06, 14.713], [5.308, 9.255, 17.375], [0.225, 2.954, 16.246], [8.094, 0.602, 16.234], [0.694, 7.272, 17.329], [6.891, 2.864, 15.133], [3.613, 6.295, 13.622], [3.728, 4.467, 13.561], [4.093, 10.261, 12.073]]}, "run_times": ["melt and quench of 2 cells with the learned potential PET-MAD, 64 runs (164 atoms): 2,658 to 6,344 s each on 4 vCPUs (AMD EPYC, Intel Xeon).", "r²SCAN relaxation, 128 runs (164 atoms): 89 to 1,094 s each on 16 vCPUs (AMD EPYC, Intel Xeon).", "HSE06 single point, 4 runs (164 atoms): 358 to 728 s each on 16 vCPUs (AMD EPYC, Intel Xeon)."]}